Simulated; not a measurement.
{"step": "CH3C(CH2)CH3* → CH3C(CH)CH3* + H*", "face": "Cu(111)", "about": "Part of a network of reactions for the thermal atomic layer deposition of Cu on itself. The slab was cut from the crystal at rev-vdW-DF2's lattice (a = 3.608 Å), and is 6.2 Å thick, with its lowest 50% of atoms held. In rev-vdW-DF2's tests of this slab with Cl, CO and an adatom, a finer k-mesh than the energies' moved an energy of adsorption by up to 0.02 eV (1.4%), a wider cell (where the site was the same) by 0.03 eV (2.2%), and more held layers by 0.04 eV (3.0%), where the percentages are of those energies' mean size.", "method": "Plane-wave PAW DFT in our DFT code. rev-vdW-DF2 made the structures and vibrations, from starts that learned potentials proposed, and r²SCAN+rVV10, optB88-vdW and RPBE are single points on those structures. optB88-vdW is close kin to rev-vdW-DF2, so their agreement shows little, and RPBE has no dispersion, so it binds large fragments too weakly. A star marks what is adsorbed. Each fragment is alone in its cell on a clean face, where a film that grows is crowded and rough. Energies are electronic, with no zero-point energy unless they say so. The slab is Cu64, with its lowest 32 atoms held, in a cell of 0.90 nm² by 25 Å, with a dipole correction. Its k-mesh is 2×2 shifted for structures and 4×4 shifted for energies, which are extrapolated from a Gaussian smearing of 0.2 eV. Each energy had a search for lower electronic states. rev-vdW-DF2's also tested for a magnet, and the other methods have spin only where it found one. Wavenumbers are with the slab held still, so by the reduced mass the stretch of a bond to one of its atoms is too low, by up to about half where that atom is much the lighter. Reactants and products are each at their lowest found, and apart, from runs that aren't among those timed here. Free molecules and solids were relaxed in rev-vdW-DF2 too, in cells and meshes of their own, and each method has one cutoff for them and the slab. Atoms count as bonded within 1.22 times the sum of their covalent radii plus 0.1 Å, and hollows of different stacking aren't told apart.", "search": "The learned potential PET-MAD began 18 scans and 40 guesses with the bonds half made, and refined the lowest, which it also tried at 24 other places. Another learned potential climbed from 32 copies of the lowest tops. DFT tried 4 of the lowest paths, and a lower one may exist. Moves between sites and conformers are taken to be faster than the step. One calculator jumped between all these structures, which is the likely cause of any warning on its trajectory's energy.", "known_errors": ["Against 15 barriers of small molecules on Ru, Rh, Ir and NiAl, derived from measurements (three are those of functionals that match molecular beams, one of them RPBE), the mean absolute error was 0.41 eV (46% of the mean size) in rev-vdW-DF2, 0.50 (55%) in r²SCAN+rVV10, 0.35 (39%) in optB88-vdW and 0.16 (18%) in RPBE. On average rev-vdW-DF2 put the 7 from the gas 0.56 eV (77%) too low, the 5 splittings on the surface 0.29 eV (31%) too low and the 3 recombinations 0.28 eV (22%) too high. In rev-vdW-DF2, 29 differences between them of over 0.2 eV (0.87 on average) were 58% off, and 86% had the right sign. So rev-vdW-DF2 missed our pass mark (0.2 eV and 25%, with differences under 50% off and 85% right in sign). RPBE met it. Trends between faces are barely tested. No measured case had a halogen, a precursor or a large ligand, or was on Mo or a silicide.", "A random 162 steps were searched again on PET-MAD alone, about three times as hard and from another seed. In rev-vdW-DF2 its top was over 0.1 eV lower (about 14% of a typical barrier) in 24, and that much higher in 11. Only 10 of the lower ones were converged saddles that lead to the products, and those were at most 0.5 eV lower.", "As a test of the program alone, VASP made r²SCAN+rVV10 single points on the same structures for 1099 steps of smaller fragments without spin. Its barriers differed from our DFT code's by a mean 0.004 eV (0.6% of their mean size), and by at most 0.03."], "outcome": "The top is a saddle that was converged on DFT's forces, with a negative curvature along its mode. DFT relaxations from its two sides gave the structures before and after it. Those could stop at 0.05 eV/Å, so either may be a shelf and no true minimum.", "top_above_the_reactants_eV": {"rev-vdW-DF2": 1.49, "r²SCAN+rVV10": 1.39, "optB88-vdW": 1.64, "RPBE": 1.69, "range": "0.30 eV, 19% of their mean size (0.25 eV without RPBE)"}, "top_above_the_free_molecule_eV": {"rev-vdW-DF2": 0.98, "r²SCAN+rVV10": 0.67, "optB88-vdW": 1.04, "RPBE": 2.03, "range": "1.36 eV, 115% of their mean size (0.37 eV without RPBE)", "signs": "agree"}, "reaction_energy_eV": {"rev-vdW-DF2": 0.68, "r²SCAN+rVV10": 0.47, "optB88-vdW": 0.8, "RPBE": 0.81, "range": "0.34 eV, 49% of their mean size (0.33 eV without RPBE)", "signs": "agree"}, "rates": {"about": "By transition-state theory, at kT/h over the highest in free energy of the top and the two sides, with no tunnelling, diffusion or count of equivalent paths. Where two fragments meet, a constant is per site, and is to be multiplied by both coverages. The adsorbate's atoms vibrate harmonically on a rigid slab, with imaginary modes and those under 50 cm⁻¹ raised to that, which understates the entropy of what is loosely bound.", "°C": [200, 300, 400], "forward": {"rev-vdW-DF2_zero_point_change_to_the_top_eV": -0.2, "rev-vdW-DF2_prefactor_over_the_top_at_300_°C_per_s": "2.4e+12", "log10_rate_constant_per_s": {"rev-vdW-DF2": [-1.5, 1.0, 2.7], "r²SCAN+rVV10": [-0.4, 1.9, 3.5], "optB88-vdW": [-3.1, -0.3, 1.6], "RPBE": [-3.6, -0.7, 1.3], "range": [3.2, 2.6, 2.2], "range_without_RPBE": [2.7, 2.2, 1.9]}}, "backward": {"rev-vdW-DF2_zero_point_change_to_the_top_eV": -0.04, "rev-vdW-DF2_prefactor_over_the_top_at_300_°C_per_s": "1.3e+13", "log10_rate_constant_per_s": {"rev-vdW-DF2": [4.8, 6.3, 7.4], "r²SCAN+rVV10": [3.7, 5.4, 6.6], "optB88-vdW": [4.5, 6.1, 7.2], "RPBE": [4.1, 5.7, 6.9], "range": [1.1, 0.9, 0.8], "range_without_RPBE": [1.1, 0.9, 0.8]}}, "from_the_gas": {"about": "Of an ideal gas that is trapped at every collision, and then either leaves or takes this step, on 15 sites a nm².", "collisions_per_site_and_s_at_10_Pa": [11000.0, 9800.0, 9000.0], "log10_chance_per_collision": {"rev-vdW-DF2": [-12.4, -10.7, -9.5], "r²SCAN+rVV10": [-9.1, -8.0, -7.2], "optB88-vdW": [-13.1, -11.3, -10.0], "RPBE": [-23.6, -20.0, -17.4], "range": [14.5, 12.0, 10.2], "range_without_RPBE": [4.0, 3.3, 2.8]}}}, "in_rev-vdW-DF2": {"apart": {"CH3C(CH2)CH3*": "no bond to the slab", "CH3C(CH)CH3*": "C to 3 Cu", "H*": "H to 3 Cu"}, "along_the_path": {"before": {"eV_against_the_top_on_the_structures_mesh": -1.44, "parting_C1–H3_Å": 1.09, "bonded": "no bond to the slab"}, "top": {"eV_against_the_top_on_the_structures_mesh": 0.0, "parting_C1–H3_Å": 1.7, "bonded": "C to 3 Cu; H to 1 Cu"}, "after": {"eV_against_the_top_on_the_structures_mesh": -0.7, "parting_C1–H3_Å": 2.87, "bonded": "C to 3 Cu; H to 3 Cu"}}, "at_the_top": {"bonds_to_the_slab_Å": {"C1–Cu(s)": [2.03, 2.18, 2.36], "H3–Cu(s)": [1.58]}, "own_bonds_Å": {"C1–C4": 1.38, "C4–C5": 1.5, "C4–C9": 1.5}, "bader_charge_e": -0.28, "bader_charges_e": {"C1": -0.33, "C4": -0.01, "C5": 0.02, "C9": 0.01}, "work_function_eV": {"clean": 5.02, "with_it": 4.05}, "d_band_centre_of_the_bonded_atoms_when_clean_eV": -2.44, "largest_move_of_a_slab_atom_Å": 0.13, "wavenumbers_cm-1": "1050i 40 57 89 146 162 180 189 269 355 393 442 588 805 863 920 954 1034 1039 1138 1282 1342 1354 1388 1395 1411 1426 1480 1523 2737 2885 2914 2942 2971 2974 3022", "structure_Å": "C1 0.00 0.00 1.64; H2 0.91 -0.62 1.82; H3 0.88 1.42 1.35; C4 -0.92 -0.17 2.65; C5 -0.75 -1.29 3.64; H6 -0.57 -0.88 4.65; H7 0.07 -1.96 3.38; H8 -1.68 -1.89 3.71; C9 -2.04 0.78 2.96; H10 -1.86 1.24 3.94; H11 -3.01 0.26 3.02; H12 -2.11 1.59 2.21; Cu(s) -1.29 -0.91 0.13; Cu(s) 1.28 -1.00 -0.07; Cu(s) -0.03 1.30 0.07"}}, "notes": ["In RPBE the reactant lies above the free molecule at this structure, so that method's rates here mean little.", "No barrier was sought between the gas and its adsorbed state."], "run_times": ["a search for a fragment's poses with the learned potential PET-MAD (76 atoms): 568 s on 16 vCPUs (Intel Xeon).", "a search for a step's saddles with the learned potential PET-MAD (76 atoms): 778 s on 16 vCPUs (Intel Xeon).", "rev-vdW-DF2 search for a saddle and its ends in our DFT code, with the learned potential PET-MAD choosing the steps, 2 runs (76 atoms): 670 to 1,553 s each on 16 vCPUs (AMD EPYC, Intel Xeon).", "rev-vdW-DF2 relaxation of a slab in our DFT code (64 atoms): 33 s on 16 vCPUs (AMD EPYC).", "rev-vdW-DF2 single point on a slab in our DFT code, with a search for lower electronic states, 3 runs (64 to 76 atoms): 22 to 642 s each on 16 vCPUs (AMD EPYC, Intel Xeon).", "r²SCAN+rVV10 single point on a slab in our DFT code, with a search for lower electronic states, 2 runs (64 to 76 atoms): 210 to 442 s each on 16 vCPUs (AMD EPYC, Intel Xeon).", "optB88-vdW single point on a slab in our DFT code, with a search for lower electronic states, 2 runs (64 to 76 atoms): 73 to 80 s each on 16 vCPUs (AMD EPYC, Intel Xeon).", "RPBE single point on a slab in our DFT code, with a search for lower electronic states, 2 runs (64 to 76 atoms): 50 to 63 s each on 16 vCPUs (AMD EPYC, Intel Xeon).", "searches for saddles and their ends with a learned potential, and not DFT (76 atoms): 18 s on one shared H100.", "rev-vdW-DF2 force constants of an adsorbate by finite differences in our DFT code, 2 runs (76 atoms): 575 to 715 s each on 16 vCPUs (AMD EPYC, Intel Xeon)."]}